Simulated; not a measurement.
{"formula": "CsKAgF6", "space_group": "C2", "property": "effective masses", "method": {"name": "r²SCAN without spin–orbit coupling or phonons, as the bare bands' conductivity masses, averaged over each edge's carriers at 300 K", "program": "The DFT code and BoltzTraP2 26.3.1"}, "notes": ["A carrier's mass is the harmonic mean over directions.", "The distance to the next band is the least at one k-point, among the states within 0.1 eV of the edge.", "A density-of-states mass is that of one band with both spins which would hold as many carriers.", "The moments are held in their order, which a real crystal may have lost at 300 K. Another order, even of nearly the same energy, can halve or double a heavy mass.", "Values are capped at 50 mₑ. A heavier mass is only rough, and the interpolation's noise can make it far too light.", "Coordinates of k are in the reciprocal axes of the conventional cell.", "The remaining notes are on the crystal's structure and ground state.", "r²SCAN can choose the wrong magnetic order, or give one to a crystal that really has none."], "caution": "Some of these results are doubtful; see the notes after them.", "values": {"electron_mass_mₑ": 33, "electron_masses_by_direction_mₑ": {"along [10−1]": 11, "at 5° from [101]": "over 50", "along b": "over 50"}, "electron_density_of_states_mass_mₑ": 19, "effective_density_of_conduction_states_at_300_K_per_cm3": 2.1e+21, "conduction_bottom_at": "zone-boundary point k = (0, 0, 0.5)", "distance_to_the_next_conduction_band_of_its_spin_eV": "over 5", "distance_to_the_conduction_bottom_of_the_other_spin_eV": 0.32, "hole_mass_mₑ": 22, "hole_masses_by_direction_mₑ": {"at 19° from [101]": 12, "along b": 21, "at 14° from [10−1]": "over 50"}, "hole_density_of_states_mass_mₑ": 12, "effective_density_of_valence_states_at_300_K_per_cm3": 1e+21, "valence_top_at": "near k = (0.33, 0, −0.18)", "distance_to_the_next_valence_band_of_its_spin_eV": 1.17, "distance_to_the_valence_top_of_the_other_spin_eV": 1.03}, "structure": {"cell": {"a": 6.456, "b": 10.674, "c": 5.902, "beta": 89.48}, "sites": [["Cs", "2a", 0, 0, 0], ["K", "2b", 0, 0.3245, 0.5], ["Ag", "2b", 0, 0.6665, 0.5], ["F", "4c", 0.1295, 0.5381, 0.318], ["F", "4c", 0.1311, 0.7944, 0.318], ["F", "4c", 0.239, 0.1689, 0.2901]], "relaxed_in": "r²SCAN", "starting_structure": "a calculated one from the Alexandria database"}, "ground_state": {"method": "r²SCAN", "program": "dft", "energy_above_hull_meV_per_atom": 56, "magnetic_order": "ferromagnetic", "kind_of_order_is_decided_in_this_method": false}, "notes_on_the_results": {"notes": ["The conduction band comes within 0.02 eV of its bottom at a point near k = (0.33, 0, −0.18) too.", "Electrons, whose edge lies at the zone-boundary point k = (0, 0, 0.5): 11.3 mₑ along [10−1], 1100 at 5° from [101] and 2700 along b, with a harmonic mean of 33.3. Their band comes within 0.02 eV of that edge at a point near k = (0.33, 0, −0.18), where the gap counts as direct. Their density-of-states mass, that of one band with both spins which would hold as many carriers as all their valleys do, is 19.3 mₑ. At the edge's own wavevector, the next band of its spin lies 6.62 eV higher. Among the states within 0.1 eV of the edge, that vertical distance falls to about 5.29 eV. The other spin's edge lies about 0.32 eV higher.", "Holes, whose edge lies at a point near k = (0.33, 0, −0.18): 12.3 mₑ at 19° from [101], 21.1 along b and 120 at 14° from [10−1], with a harmonic mean of 21.9. Their density-of-states mass, that of one band with both spins which would hold as many carriers as all their valleys do, is 11.7 mₑ. At the edge's own wavevector, the next band of its spin lies 1.30 eV lower. Among the states within 0.1 eV of the edge, that vertical distance falls to about 1.17 eV. The other spin's edge lies about 1.03 eV lower.", "The gap of these bands, 0.70 eV, is well under HSE06's, 2.20, so their edges may be other states than the real ones, or have other shapes.", "The remaining notes are on the crystal's structure and ground state.", "The magnetic order is undecided, since the lowest states are too close to rank with confidence.", "Without a U, the gap in r²SCAN of a compound with moments on an open d shell can be several times too narrow."], "on_the_method": {"known_error": "We have no test on magnets or on bands as narrow as its electrons' and holes', whose masses depend strongly on the functional, and whose real carriers often hop as small polarons."}}, "run_times": {"this_property": ["r²SCAN single point with band energies, 4 runs (9 atoms, 192 k-points, spin-polarised): from 27 s (bands at 84 k-points) to 46 s (bands at 297 k-points) on 16 vCPUs, summing to 2.5 min.", "BoltzTraP2, band interpolation and Boltzmann transport (9 atoms, 4 bands, 345 irreducible k-points): 3 s on 4 vCPUs (AMD EPYC).", "Together these used 41 vCPU-minutes."]}}